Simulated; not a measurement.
{"formula": "RbEu2F8", "space_group": "C2/m", "property": "relaxed structure and formation energy", "method": {"name": "r²SCAN", "program": "dft", "known_error": "On oxides and halides in our tests, it missed measured formation enthalpies by 0.07 eV per atom and volumes by 1% on average. Its competing phases and elements may have used any of our builds. Put on one zero, their energies agreed within 0.13 meV per atom in nine of ten, but about one magnetic run in fifty ended in another state."}, "notes": ["A learned potential took the relaxation's first steps, and DFT finished it. No distortion of lower symmetry was looked for, except any that an order of spins or orbitals brings, so the crystal may be unstable against one.", "The hull is built from a list of measured and predicted phases of these elements, in the same method. Most of those were relaxed by a learned potential and then loosely by DFT, which in a few left the potential's cell as it was.", "The states at the Fermi level are averaged over about 0.1 eV.", "A label such as F1 counts that element's sites, in the structure's order.", "The formation energy is relative to bcc Rb, distorted bcc Eu (antiferromagnetic in r²SCAN) and F₂ molecules.", "Our list of phases has no other structure of this formula, so none was compared.", "r²SCAN can make the volume of a compound of divalent Eu 5% too small. It also binds trivalent Eu too weakly, by about 0.6 eV for each Eu atom beyond its usual error, in our test against measurement.", "r²SCAN can choose the wrong magnetic order in a metal."], "caution": "Some of these results are doubtful; see the notes after them.", "structure": {"cell": {"a": 6.965, "b": 10.933, "c": 4.371, "beta": 97.29}, "sites": [["Rb", "2a", 0, 0, 0], ["Eu", "4h", 0, 0.3263, 0.5], ["F", "4g", 0, 0.2732, 0], ["F", "4i", 0.4025, 0, 0.2413], ["F", "8j", 0.1895, 0.1473, 0.5642]], "relaxed_in": "r²SCAN", "before_relaxation": {"source": "a guess, made by putting other elements into another crystal's structure, and relaxing or resizing it with learned potentials", "space_group": "C2/m", "cell": {"a": 6.973, "b": 10.949, "c": 4.355, "beta": 96.47}, "sites": [["Rb", "2a", 0, 0, 0], ["Eu", "4h", 0, 0.327, 0.5], ["F", "4g", 0, 0.2749, 0], ["F", "4i", 0.3977, 0, 0.2429], ["F", "8j", 0.1884, 0.1482, 0.5693]]}}, "values": {"formation_energy_eV_per_atom": -3.474, "energy_above_hull_meV_per_atom": 1, "cohesive_energy_eV_per_atom": 4.58, "band_gap_eV": 0.0, "states_at_fermi_level_per_eV_per_atom": 0.84, "unenhanced_sommerfeld_coefficient_mJ_per_K2_per_mol_of_atoms": 1.98, "density_g_per_cm3": 5.45, "volume_Å3_per_atom": 15.0, "magnetic_order": "antiferromagnetic", "kind_of_order_is_decided_in_this_method": true, "net_moment_μB_per_formula_unit": 0.0, "dimensions_of_bonding": 3, "is_polar": false, "nearest_neighbours_Å": {"Eu–F": 2.23, "Rb–F": 2.87}, "neighbours": {"Rb": "12 F at 2.87 to 3.10 Å [distorted RbF₁₂ cuboctahedron]", "Eu": "8 F at 2.23 to 2.36 Å", "F1": "2 Eu at 2.26 Å (150° apart) and 1 Rb at 2.99 Å", "F2": "2 Eu at 2.27 Å (114° apart) and 1 Rb at 2.87 Å", "F3": "2 Eu at 2.23 and 2.36 Å (114° apart) and 2 Rb at 2.93 and 3.10 Å"}, "shortest_distances_of_other_pairs_Å": {"Eu–Eu": 3.8}, "lowest_mixture_of_other_formulas": [{"formula": "RbEu3F10", "space_group": "Fm-3m", "share_of_atoms": 0.849, "formation_energy_eV_per_atom": -3.87, "structure_is_from": "the Materials Project"}, {"formula": "RbF3", "space_group": "R-3m", "share_of_atoms": 0.121, "formation_energy_eV_per_atom": -1.562, "structure_is_from": "our own calculations"}, {"formula": "F2", "space_group": "C2/c", "share_of_atoms": 0.03, "formation_energy_eV_per_atom": -0.048, "structure_is_from": "the Materials Project"}], "energy_above_that_mixture_meV_per_atom": 1}, "notes_on_the_results": {"notes": ["Through its 8 F, Eu shares edges with 3 Eu, and corners with 2 Eu. That count leaves out Rb.", "The relaxed crystal is itself among the listed phases, one built by analogy with a form of BaY₂F₈.", "Its Eu has a moment of about 6 μB, which marks it as trivalent, or nearly so. The real trivalent ion has no moment in its ground state, since its orbital moment, which is left out here, cancels its spin. r²SCAN also puts its one empty majority-spin 4f level at or just above the Fermi level, which closes any real gap or makes it far too narrow.", "Against the structure on which the magnetic orders were first compared, the lowest one's relaxation strains the crystal by up to 1.1%.", "Any gap is under 0.05 eV. Its Fermi level lies about 0.1 eV below a gap of about 0.5 eV, with 2 holes between them for every 22 atoms. r²SCAN puts europium's filled 4f states too high, which often closes a gap. In that functional the crystal's electrons nearly fill whole bands, so the real one may well be a semiconductor."]}, "run_times": {"relaxation_and_ground_state": ["The learned potential PET-OMat, first guess at the structure, which DFT may not use (11 atoms): 8 s on 4 vCPUs (Intel Xeon).", "r²SCAN single point (11 atoms, 60 k-points, spin-polarised): 33 s on 4 vCPUs (Intel Xeon).", "r²SCAN single point, 22 runs (spin-polarised): from 6 s (11 atoms, 192 k-points, light settings) to 48 s (22 atoms, 324 k-points) on 16 vCPUs, summing to 5.5 min.", "r²SCAN relaxation, 3 runs (spin-polarised): from 17 s (11 atoms, 240 k-points, 7 steps) to 30 s (22 atoms, 120 k-points, 6 steps) on 16 vCPUs (AMD EPYC), summing to 69 s.", "r²SCAN single point with band energies (22 atoms, 324 k-points, bands at 217 k-points, spin-polarised): 57 s on 16 vCPUs (AMD EPYC).", "Together these used 2.1 vCPU-hours."]}}